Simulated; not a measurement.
{"film": "amorphous Ga–Zn oxide (Ga:Zn = 1:1)", "defect": "an oxygen vacancy", "method": "Plane-wave PAW DFT in VASP 6.6.1, with the potentials In_d, Ga_d_GW, Zn, O and H, at 450 eV, in a periodic amorphous cell of about 72 metal atoms, made self-consistent at the one k-point (¼, ¼, ¼). Each run begins with a rough one in PBEsol, which in a charged cell gives a BRMIX warning, as it starts from neutral atoms. Every run is a single point at a structure that r²SCAN relaxed in our DFT code, in a cell that a learned potential had quenched. A defect's structure is a minimum from a search about one site. It needn't be the lowest there, nor its charge the stable one. The cell has one defect for about 100 O, and a uniform background cancels any charge. Its O are matched to the perfect film's by the least movement, which also names any vacant site, and a distance from the defect is from the nearest of that site and its H. r²SCAN and LAK are meta-GGAs, and HSE06 is a screened hybrid. A quadrupole coupling, as NMR sees it, is C_Q = eQV_zz/h, where V_zz is the largest principal value in size of the electric field gradient at the nucleus, with the atoms at rest and no spin. η is that tensor's asymmetry, from 0 to 1, and near 1 the sign of C_Q means little. Q is 2.85783 for ²H, −25.58 for ¹⁷O, 772 for ¹¹⁵In, 107 for ⁷¹Ga and 122 for ⁶⁷Zn, in mb (Pyykkö, Mol. Phys. 116, 1328, 2018), the last good to 8%. The cores are frozen, so their polarisation is left out. The atoms described are any H, any hydroxyl's O, the nearest metal to any H on metal and, where electrons are trapped, the nearby metal or pair of metals whose spheres gain most s electrons in r²SCAN. Beside an H, those must also match the metals that hold the electrons in our DFT code. If that leaves no O or no metal, the most changed one is added, which is that within 4 Å whose 1s level the defect moves most, up or down. In, Ga and Zn count as bonded to O within 2.65, 2.35 and 2.5 Å, and to H within 2.45, 2.2 and 2.25, and H to O within 1.3.", "film's_making": "The film is modelled by 8 cubic, periodic and stoichiometric cells of 162 atoms, with no surface and no hydrogen of their own. A learned potential cooled each from a melt, at 10 K/ps from 1,900 to 700 K, at no pressure. r²SCAN relaxed the cells to zero pressure, though a cube keeps a shear stress of about 1 GPa, and aged them: it put a vacancy (neutral, and +2) or a proton at each O, or a hydride beside each metal atom, relaxed, undid that and relaxed again, and kept any form that was over 0.04 eV lower with no O–O or metal–metal bond. A wider search can still find lower ones. A sputtered or ALD film isn't made so, and its structure may differ.", "known_errors": "Against PySCF's r²SCAN with all electrons in 11 small molecules, the gradients at In, Ga and Zn were on average 10 to 12% too small with the usual potentials, and 2 to 4% with semicore ones, which free the next s and p shells. With either they were about 4% too small at O, and 3% too large at H. In four cells of amorphous InGaZnO₄, semicore potentials raised In's by 10%, Ga's by 9% and Zn's by 4%. No value here is corrected for that. In five defects' cells with the usual potentials, a cutoff of 600 eV or four k-points moved an element's in r²SCAN by under 1% on average. No larger cell was tried, and no second code has repeated a film.", "lab_check": "Against seven measured couplings of Zn, Ga and O in crystalline oxides and hydroxides, r²SCAN's median miss was 20%, which misses our bar of 15%, LAK's 20% and HSE06's 18%. r²SCAN's were 20 to 26% too small at three Ga, 43% at the one Zn, and up to 17% too large at three O. With semicore potentials, which we tried afterwards, its median miss was 18%. We found none at In or H, or in a film.", "series": "Quadrupole couplings: oxygen vacancies in amorphous Ga–Zn oxide (Ga:Zn = 1:1)", "cell": {"name": "cell 8, site 161", "atoms_with_no_defect": "Ga36 Zn36 O90", "side_Å": 12.65, "film's_density_g/cm³": 5.17}, "charge": "0", "metals_about_the_vacant_site_in_the_perfect_film": "Ga3", "atoms_within_4_Å_of_the_defect_or_described_below,_by_their_numbers_in_this_cell,_xyz_in_Å": "the vacant site: 0.00 0.00 0.00; Ga 10: 0.56 1.29 0.56; O 93: -1.13 0.57 0.97; Ga 11: 0.91 0.07 -1.65; Ga 3: -1.68 -1.10 0.45; O 110: -1.02 -2.34 -0.79; O 95: -0.56 -0.02 -2.87; O 154: 1.71 1.61 2.01; O 122: 0.41 3.09 -0.03; O 91: 1.68 -1.61 -2.12; Zn 60: -2.84 1.46 0.39; O 103: 3.23 -0.59 0.52; O 76: -3.31 -0.51 -0.19; O 87: 1.81 1.42 -2.63; Zn 63: 2.88 -2.02 -0.65; Zn 39: 0.81 2.95 -1.92; O 144: 0.34 -0.21 3.64; O 141: -2.29 -2.18 1.85; Zn 48: -1.71 1.47 -2.93; O 140: -2.80 2.06 -1.42; Zn 36: 0.61 -3.30 -1.68; Zn 38: 0.47 -2.03 3.23", "about_this_form": ["The perfect film here is a lower form of the cell, to which the search for this defect led.", "The film doesn't go back once this defect is undone, so its changes include a lasting rearrangement."], "nuclei": [{"nucleus": "¹⁷O of atom 87", "is": "the most changed O within 4 Å", "neighbours_(and_how_many_O_each_metal_has)": "Ga at 1.82 Å (4 O), Ga at 1.90 Å (3 O), Zn at 1.96 Å (4 O)", "from_the_defect_Å": 3.5, "in_the_perfect_film": "Ga at 1.84 Å (4 O), Ga at 1.86 Å (4 O), Zn at 1.95 Å (4 O)", "moved_from_there_Å": 0.68, "in_the_perfect_film_in_r²SCAN": {"C_Q_MHz": 5.57, "η": 0.44}, "C_Q_MHz": {"r²SCAN": 4.95, "LAK": 4.57, "HSE06": 5.17}, "η": {"r²SCAN": 0.63, "LAK": 0.64, "HSE06": 0.63}}, {"nucleus": "⁷¹Ga of atom 11", "is": "a metal with a share of the trapped electrons", "neighbours": "O at 1.90, 1.91 and 1.91 Å; nearest metal Ga at 2.54 Å", "from_the_defect_Å": 1.88, "in_the_perfect_film": "O at 1.84, 1.84, 1.85 and 1.86 Å; nearest metal Zn at 3.08 Å", "moved_from_there_Å": 0.24, "s_electrons_gained_in_r²SCAN": 0.12, "in_the_perfect_film_in_r²SCAN": {"C_Q_MHz": -5.6, "η": 0.96}, "C_Q_MHz": {"r²SCAN": -22.5, "LAK": -24.1, "HSE06": -23.7}, "η": {"r²SCAN": 0.5, "LAK": 0.46, "HSE06": 0.49}}, {"nucleus": "⁷¹Ga of atom 10", "is": "a metal with a share of the trapped electrons", "neighbours": "O at 1.87, 1.89 and 1.90 Å; nearest metal Ga at 2.54 Å", "from_the_defect_Å": 1.51, "in_the_perfect_film": "O at 1.83, 1.83, 1.86 and 1.94 Å; nearest metal Zn at 3.23 Å", "moved_from_there_Å": 0.75, "s_electrons_gained_in_r²SCAN": 0.07, "in_the_perfect_film_in_r²SCAN": {"C_Q_MHz": -19.4, "η": 0.98}, "C_Q_MHz": {"r²SCAN": -13.3, "LAK": -13.8, "HSE06": -13.7}, "η": {"r²SCAN": 0.59, "LAK": 0.58, "HSE06": 0.57}}], "other_atoms_within_4_Å": {"columns": "the atom (and its neighbours), its distance from the defect in Å, C_Q in MHz in the perfect film in r²SCAN, the same here in r²SCAN, LAK and HSE06, and η here in r²SCAN", "rows": ["O 93 (Ga2Zn) 1.60 4.53 5.55 5.25 5.72 0.61", "Ga 3 (4 O) 2.06 12.2 -13.8 -13.8 -14.7 0.10", "O 110 (Ga2Zn) 2.68 5.31 6.12 5.78 6.27 0.59", "O 95 (Ga2Zn) 2.92 5.63 5.31 4.94 5.46 0.52", "O 154 (Ga2Zn) 3.09 5.49 5.68 5.34 5.88 0.81", "O 122 (GaZn2) 3.12 5.42 4.55 4.27 4.70 0.50", "O 91 (GaZn3) 3.15 -2.87 -2.01 -1.93 -2.04 0.95", "Zn 60 (4 O) 3.22 -31.2 25.9 26.4 26.4 0.97", "O 103 (GaZn2) 3.33 4.31 4.36 4.13 4.52 0.36", "O 76 (Ga2Zn) 3.35 5.39 4.34 4.03 4.51 0.82", "Zn 63 (4 O) 3.58 25.0 22.4 22.8 22.8 0.38", "Zn 39 (4 O) 3.61 12.5 9.7 9.7 -10.0 0.98", "O 144 (GaZn2) 3.66 3.80 4.75 4.46 4.91 0.47", "O 141 (Ga3) 3.66 6.24 5.68 5.32 5.87 0.55", "Zn 48 (4 O) 3.69 -16.8 -16.9 -17.0 -17.6 0.29", "O 140 (Zn4) 3.75 2.38 2.52 2.43 2.55 0.74", "Zn 36 (4 O) 3.76 -23.4 -21.1 -21.4 -22.2 0.13", "Zn 38 (4 O) 3.84 27.6 -28.8 -29.0 -30.2 0.95"]}, "run_times": ["r²SCAN ground state, with core levels and field gradients, in VASP, 2 runs (161 to 162 atoms): 673 to 943 s each on 16 vCPUs (AMD EPYC, Intel Xeon).", "LAK ground state, with core levels and field gradients, in VASP (161 atoms): 415 s on 16 vCPUs (Intel Xeon).", "HSE06 ground state, with core levels and field gradients, in VASP (161 atoms): 3,977 s on 16 vCPUs (AMD EPYC)."]}